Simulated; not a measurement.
{"material": "amorphous SiO₂/largely crystalline HfO₂ with an oxide layer of Sm", "family": "dipole layers between amorphous silica and largely crystalline hafnia", "design": {"dopant": "Sm", "codopant": null, "share": 50}, "added_cations_1e14_per_cm2": {"Sm": 7.26}, "method": "Learned potentials made this structure. NEP89 quenched the two films, and PET-MAD relaxed them, and then, with every mass set to 25 u, melted the middle of the stack at 5000 K, held it at 3200 K for 4.5 ps, cooled it to 1400 K in 9 ps and then to 100 K, and relaxed it. r²SCAN in our DFT code at 500 eV (PAW, Γ point, dipole correction) then relaxed it for up to 12 steps, towards 0.12 eV/Å. Atoms tagged 0 stayed where the potentials put them, and those tagged 2 moved as one body. The undoped stacks' and crystalline oxides' values were calculated beforehand in our DFT code, with the same PAW files. A threshold shift is the vacuum step of a blank, which is the same stack with a layer of HfO₂, less this stack's. The learned potential is poor for open 4f shells, so it melted Y in place of Sm, and only the DFT relaxation tells the two apart. There Sm is trivalent, with its 4f electrons held in the core, so their levels are left out of the gap.", "check_against_measurements": "This method missed its check: for six elements, differences between mean shifts were 0.32 V off, where 0.25 was allowed and predicting no change gives 0.44. That supports a large change's direction, and not its size. The other quantities are unchecked. No measured shift was compared for Sm.", "limits": "There is no silicon channel, gate metal or fixed charge, and the layer was put at the interface by hand. The potentials have no explicit long-range electrostatics. PET-MAD's energies favour large dipoles more than r²SCAN's do, so it probably exaggerates differences between layers. The slab's free faces can set its gap. The melt's height is fixed by an assumed volume for each oxide, which the added thickness mostly repeats.", "note": "This is one small glass. Its step scatters from glass to glass by 0.6 to 1.2 V, depending on the layer, so only the mean of many is a prediction. A state's shares are as our DFT code divides it among the atoms, and another division would give other shares.", "caution": "Some of these results are doubtful; see the notes after them.", "zero_of_the_shifts": "The blank only adds HfO₂ to HfO₂, which should shift nothing, yet its vacuum step lies 0.26 ± 0.05 V from that of the stack with no layer, for an unknown cause. So the zero of these shifts is unsure by about that much, and those from the blank were mostly more negative than the measured ones.", "threshold_shift_of_all_cells_V": {"mean": -0.612, "standard_error": 0.08, "cells": 127, "mean_from_the_stack_with_no_layer": -0.344}, "r2SCAN": {"vacuum_step_hafnia_less_silica_eV": -0.095, "slab_gap_eV": 3.504, "highest_filled_state_shares": {"O": 0.96, "Si": 0.0, "Hf": 0.04, "Sm": 0.0}, "lowest_empty_state_shares": {"O": 0.46, "Si": 0.01, "Hf": 0.48, "Sm": 0.05}, "threshold_shift_V": -1.195, "largest_force_left_eV_per_angstrom": 0.085, "dopants": {"Sm": {"effective_coordination_number": 5.29, "oxygen_bond_angstrom": 2.325, "share_of_its_oxygens_on_Si": 0.41, "share_of_its_oxygens_on_Hf": 0.62}}, "Si_O_Si_bridges": 41, "oxygens_on_one_Si": 14, "O_O_bonds": 0}, "structure_from_the_learned_potentials": {"cell_angstrom": [10.5, 10.5, 29.0], "elements": "O O O Si O Si Si Si Si O O O Si O O Si O O Si O Si O O Si O Si O Si O Si O O O O O Si O O Si O Si O O O O O O Si O O O O O O O Si O Si Si Si Si O Si O O O O O Si O O O O Hf O Hf Hf O O O O O O O O O Hf Hf O O O Hf O Hf O O O O Hf O Hf O O O Hf O Hf Hf O O O O Hf Hf Hf O Hf Hf O Hf O O O Hf Hf Hf O O O Hf O Hf O O O O O O O O Hf O O O O O Sm O O O Sm O Sm Sm Sm Sm O O O Sm O O Sm O", "tags": "10100111100101111100001100001000111111010101001000010001111010110101010022122122122221112121112222212211211121221221111211112212122111212111122211111111111111111111", "positions_angstrom": [[0.299, 3.838, 9.756], [8.64, 5.703, 7.38], [2.27, 9.76, 9.054], [5.654, 4.928, 6.571], [6.681, 10.021, 8.68], [5.393, 0.411, 8.498], [9.1, 9.308, 13.586], [2.437, 5.494, 11.946], [1.448, 4.728, 9.087], [6.353, 4.644, 8.017], [8.553, 8.902, 7.262], [3.319, 4.515, 12.901], [1.719, 0.686, 8.362], [6.194, 3.329, 10.84], [5.593, 8.129, 11.849], [8.757, 0.509, 11.01], [4.418, 9.829, 7.766], [9.509, 1.909, 10.804], [2.967, 1.622, 5.792], [2.766, 3.223, 5.481], [8.082, 9.222, 8.76], [2.188, 3.916, 7.85], [7.404, 7.946, 9.661], [0.51, 2.476, 10.628], [8.873, 7.211, 5.233], [7.969, 4.474, 8.227], [9.904, 9.843, 5.221], [2.728, 4.519, 6.435], [7.646, 4.89, 12.38], [0.227, 0.651, 5.762], [0.451, 7.987, 6.603], [4.494, 1.259, 5.299], [3.101, 7.032, 11.954], [9.078, 10.066, 9.695], [5.001, 1.863, 12.536], [3.497, 8.765, 8.559], [1.384, 1.542, 9.642], [2.392, 5.119, 10.371], [8.563, 2.838, 5.839], [1.309, 2.603, 11.992], [8.208, 5.837, 5.81], [4.972, 1.06, 9.943], [2.876, 1.287, 7.386], [3.249, 5.021, 17.233], [8.455, 3.114, 7.453], [5.592, 3.574, 5.705], [9.411, 10.215, 12.249], [9.53, 8.482, 6.049], [0.432, 0.506, 7.378], [6.58, 5.996, 5.762], [1.726, 0.815, 5.1], [0.034, 4.665, 15.421], [4.114, 5.325, 6.696], [0.811, 6.047, 8.389], [7.326, 1.817, 5.424], [5.943, 7.554, 10.338], [3.528, 8.929, 13.516], [10.15, 3.534, 16.548], [4.374, 7.701, 12.85], [1.43, 6.865, 7.137], [5.835, 1.754, 11.172], [1.761, 5.754, 5.986], [7.063, 4.701, 10.886], [8.244, 4.607, 9.789], [8.563, 4.352, 5.154], [1.058, 5.839, 12.81], [5.712, 1.647, 7.538], [4.791, 6.617, 13.955], [5.797, 2.002, 5.967], [7.201, 0.856, 11.268], [2.737, 7.598, 7.767], [9.898, 2.016, 5.458], [8.261, 3.028, 22.086], [9.734, 10.027, 23.471], [4.517, 6.888, 19.279], [9.736, 3.027, 23.471], [1.897, 8.277, 22.368], [8.763, 4.066, 17.286], [0.53, 4.775, 23.839], [3.01, 6.527, 22.083], [7.038, 1.494, 20.112], [5.731, 6.529, 21.889], [8.589, 1.278, 23.9], [3.338, 4.777, 23.897], [8.259, 6.53, 22.087], [6.658, 7.48, 17.707], [5.334, 1.113, 19.189], [1.709, 1.586, 16.324], [0.53, 8.278, 23.842], [6.922, 8.198, 20.269], [5.73, 10.028, 21.89], [6.402, 6.335, 19.667], [1.799, 7.574, 15.073], [0.717, 3.1, 19.709], [0.484, 3.026, 21.883], [5.778, 1.277, 23.846], [3.012, 3.028, 22.083], [8.59, 8.28, 23.9], [4.484, 3.026, 23.473], [7.309, 5.194, 15.024], [7.147, 1.279, 22.375], [3.337, 1.278, 23.896], [0.896, 3.34, 17.66], [9.102, 6.95, 15.8], [7.149, 4.778, 22.373], [2.095, 3.047, 15.027], [2.676, 6.326, 18.618], [10.487, 6.917, 19.821], [0.481, 10.026, 21.884], [6.321, 4.863, 17.948], [0.482, 6.528, 21.884], [8.59, 4.78, 23.899], [4.664, 3.484, 17.233], [7.145, 8.279, 22.376], [1.899, 4.776, 22.368], [3.978, 10.043, 19.186], [3.093, 9.214, 15.55], [7.792, 5.853, 16.797], [1.581, 10.068, 17.055], [4.481, 10.027, 23.474], [10.139, 2.001, 16.032], [7.243, 4.668, 20.31], [1.498, 5.024, 20.005], [4.906, 8.624, 18.091], [1.898, 1.278, 22.367], [9.735, 6.528, 23.471], [8.619, 6.649, 18.918], [5.779, 4.777, 23.844], [1.679, 1.423, 20.116], [4.482, 6.526, 23.474], [5.733, 3.027, 21.889], [7.477, 3.184, 18.965], [6.465, 10.032, 18.298], [0.782, 6.726, 17.994], [3.337, 8.277, 23.895], [6.392, 2.01, 17.428], [0.529, 1.278, 23.839], [10.493, 9.461, 14.45], [3.16, 7.939, 17.344], [4.963, 9.499, 16.195], [8.102, 8.786, 18.722], [3.009, 10.028, 22.084], [8.258, 10.028, 22.087], [5.777, 8.277, 23.848], [10.03, 8.84, 19.359], [6.02, 5.931, 10.582], [5.671, 4.658, 13.652], [8.733, 9.604, 17.024], [9.384, 7.755, 13.032], [4.964, 3.027, 19.236], [2.963, 2.169, 13.266], [3.424, 1.906, 17.35], [7.025, 0.098, 16.143], [0.035, 8.414, 16.446], [9.178, 5.729, 13.864], [2.324, 5.135, 15.102], [4.586, 7.994, 9.521], [9.355, 2.798, 19.484], [1.857, 7.878, 20.132], [1.728, 9.915, 19.35], [2.572, 0.506, 14.812], [7.757, 9.744, 14.313], [1.212, 8.117, 13.056], [4.743, 3.677, 15.251]]}, "structure_after_r2SCAN": {"cell_angstrom": [10.5, 10.5, 29.0], "elements": "O O O Si O Si Si Si Si O O O Si O O Si O O Si O Si O O Si O Si O Si O Si O O O O O Si O O Si O Si O O O O O O Si O O O O O O O Si O Si Si Si Si O Si O O O O O Si O O O O Hf O Hf Hf O O O O O O O O O Hf Hf O O O Hf O Hf O O O O Hf O Hf O O O Hf O Hf Hf O O O O Hf Hf Hf O Hf Hf O Hf O O O Hf Hf Hf O O O Hf O Hf O O O O O O O O Hf O O O O O Sm O O O Sm O Sm Sm Sm Sm O O O Sm O O Sm O", "tags": "10100111100101111100001100001000111111010101001000010001111010110101010022122122122221112121112222212211211121221221111211112212122111212111122211111111111111111111", "positions_angstrom": [[0.254, 3.829, 9.65], [8.64, 5.703, 7.38], [2.293, 9.767, 9.036], [5.654, 4.928, 6.571], [6.681, 10.021, 8.68], [5.39, 0.405, 8.492], [9.104, 9.267, 13.534], [2.463, 5.458, 11.9], [1.443, 4.721, 9.068], [6.353, 4.644, 8.017], [8.553, 8.902, 7.262], [3.327, 4.448, 12.822], [1.719, 0.686, 8.362], [6.272, 3.27, 10.629], [5.667, 8.065, 11.829], [8.758, 0.486, 10.996], [4.428, 9.822, 7.74], [9.436, 1.904, 10.692], [2.967, 1.622, 5.792], [2.766, 3.223, 5.481], [8.082, 9.222, 8.76], [2.188, 3.916, 7.85], [7.407, 7.93, 9.622], [0.426, 2.494, 10.552], [8.873, 7.211, 5.233], [7.969, 4.474, 8.227], [9.904, 9.843, 5.221], [2.728, 4.519, 6.435], [7.644, 4.794, 12.31], [0.227, 0.651, 5.762], [0.451, 7.987, 6.603], [4.494, 1.259, 5.299], [3.205, 6.954, 11.904], [9.094, 10.032, 9.691], [5.125, 2.011, 12.509], [3.516, 8.759, 8.547], [1.377, 1.524, 9.657], [2.411, 5.062, 10.326], [8.563, 2.838, 5.839], [1.139, 2.688, 11.944], [8.208, 5.837, 5.81], [4.956, 1.03, 9.949], [2.876, 1.287, 7.386], [3.37, 4.942, 17.419], [8.455, 3.114, 7.453], [5.592, 3.574, 5.705], [9.46, 10.236, 12.227], [9.53, 8.482, 6.049], [0.432, 0.506, 7.378], [6.58, 5.996, 5.762], [1.726, 0.815, 5.1], [0.143, 4.679, 15.456], [4.114, 5.325, 6.696], [0.811, 6.047, 8.389], [7.326, 1.817, 5.424], [5.963, 7.518, 10.309], [3.648, 8.879, 13.462], [10.234, 3.534, 16.545], [4.451, 7.615, 12.83], [1.43, 6.865, 7.137], [5.884, 1.76, 11.116], [1.761, 5.754, 5.986], [7.071, 4.673, 10.821], [8.289, 4.654, 9.766], [8.563, 4.352, 5.154], [1.06, 5.849, 12.653], [5.712, 1.647, 7.538], [4.833, 6.518, 13.933], [5.797, 2.002, 5.967], [7.196, 0.8, 11.253], [2.737, 7.598, 7.767], [9.898, 2.016, 5.458], [8.453, 3.031, 22.054], [9.927, 10.03, 23.438], [4.664, 6.916, 19.274], [9.928, 3.03, 23.438], [2.089, 8.28, 22.335], [8.858, 4.067, 17.3], [0.723, 4.778, 23.806], [3.202, 6.53, 22.051], [7.272, 1.49, 20.128], [5.924, 6.532, 21.857], [8.782, 1.281, 23.867], [3.53, 4.78, 23.865], [8.451, 6.533, 22.055], [6.734, 7.438, 17.661], [5.508, 0.994, 19.392], [1.703, 1.52, 16.172], [0.722, 8.281, 23.809], [7.11, 8.184, 20.252], [5.922, 10.03, 21.858], [6.544, 6.321, 19.659], [1.891, 7.54, 14.996], [0.944, 3.091, 19.679], [0.676, 3.029, 21.85], [5.971, 1.28, 23.814], [3.205, 3.03, 22.05], [8.782, 8.282, 23.867], [4.676, 3.029, 23.441], [7.373, 4.95, 15.017], [7.34, 1.282, 22.342], [3.529, 1.281, 23.864], [1.001, 3.29, 17.605], [9.037, 6.883, 15.724], [7.341, 4.781, 22.341], [2.056, 2.96, 14.848], [2.815, 6.319, 18.717], [10.574, 6.886, 19.807], [0.673, 10.029, 21.852], [6.378, 4.79, 18.02], [0.674, 6.531, 21.852], [8.783, 4.783, 23.866], [4.706, 3.35, 17.369], [7.338, 8.282, 22.344], [2.092, 4.779, 22.335], [4.118, 9.98, 19.17], [3.156, 9.174, 15.492], [7.774, 5.754, 16.74], [1.66, 10.026, 16.926], [4.673, 10.03, 23.442], [10.123, 2.014, 15.998], [7.427, 4.656, 20.285], [1.704, 4.99, 20.04], [4.998, 8.597, 18.016], [2.09, 1.281, 22.335], [9.927, 6.531, 23.438], [8.714, 6.616, 18.848], [5.971, 4.78, 23.811], [1.876, 1.433, 20.119], [4.674, 6.529, 23.441], [5.926, 3.03, 21.857], [7.708, 3.158, 18.983], [6.565, 9.999, 18.286], [0.893, 6.585, 18.031], [3.529, 8.28, 23.863], [6.469, 2.038, 17.57], [0.722, 1.281, 23.806], [10.474, 9.4, 14.424], [3.219, 7.903, 17.329], [5.022, 9.483, 16.143], [8.19, 8.734, 18.639], [3.201, 10.031, 22.051], [8.451, 10.031, 22.054], [5.97, 8.28, 23.816], [10.141, 8.775, 19.235], [6.022, 5.891, 10.515], [5.675, 4.436, 13.607], [8.799, 9.574, 16.949], [9.38, 7.743, 12.936], [4.719, 2.748, 19.32], [2.897, 2.06, 13.082], [3.385, 1.871, 17.141], [7.106, 0.171, 16.089], [0.12, 8.26, 16.46], [9.265, 5.631, 13.782], [2.559, 5.069, 15.211], [4.602, 7.998, 9.509], [9.577, 2.793, 19.462], [1.969, 7.841, 20.119], [1.828, 9.918, 19.271], [2.552, 0.398, 14.656], [7.738, 9.705, 14.2], [1.25, 8.144, 12.94], [4.635, 3.755, 15.366]]}, "notes_on_the_results": {"known_limit": "Where our DFT code holds a lanthanide's 4f shell in the core, it uses pslibrary's PAW files with an added f projector. That projector was set by agreement with VASP, so a repeat in VASP isn't wholly independent. "}, "run_times": ["melt and quench of 2 cells with the learned potential PET-MAD, 64 runs (164 atoms): 2,172 to 5,386 s each on 4 vCPUs (AMD EPYC, Intel Xeon).", "r²SCAN relaxation in our DFT code, 128 runs (164 atoms): 154 to 1,190 s each on 16 vCPUs (AMD EPYC, Intel Xeon).", "HSE06 single point in our DFT code, 4 runs (164 atoms): 457 to 624 s each on 16 vCPUs (AMD EPYC)."]}